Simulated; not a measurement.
{"formula": "KVOF4", "space_group": "P2_1/c", "property": "infrared spectrum", "method": {"name": "r²SCAN, from the harmonic vibrations at Γ and the Born charges", "program": "dft", "known_error": "In our tests of r²SCAN on 200 measured infrared and Raman lines of 41 crystals, half of the frequencies were within 1.6% and nine in ten within 7%, soft ones worst, but no intensity was compared with a measurement."}, "notes": ["By symmetry, the optical modes are 21Ag + 21Bg, seen in Raman spectra alone; and 20Au + 19Bu, seen in infrared spectra alone.", "Only a few kinds of bond are examined in naming a mode's motion, so it may also stretch others.", "The lines are at their harmonic, transverse frequencies. Stability away from Γ wasn't calculated. Intensities are areas, averaged over directions and for a mole of the formula as it's written. A relative one has the largest as 100, and is null where symmetry forbids the line. Brackets give the direction of the field that is absorbed. Only the main shares of the kinetic energy are given.", "The remaining notes are on the crystal's structure and ground state.", "In a chromate or an alkali metal's vanadate, the gap in r²SCAN can be too wide, as four were by 15 to 23% in our tests."], "caution": "Some of these results are doubtful; see the notes after them.", "structure": {"cell": {"a": 5.516, "b": 13.474, "c": 5.453, "beta": 95.6}, "sites": [["K", "4e", 0.2284, 0.1196, 0.0134], ["V", "4e", 0.2924, 0.6452, 0.977], ["O", "4e", 0.2122, 0.5837, 0.2001], ["F", "4e", 0.0261, 0.7181, 0.8822], ["F", "4e", 0.2108, 0.5639, 0.7185], ["F", "4e", 0.396, 0.1078, 0.5322], ["F", "4e", 0.4226, 0.7434, 0.6424]], "relaxed_in": "r²SCAN", "starting_structure": "a calculated one from the Materials Project"}, "values": {"infrared_active_lines": 39, "strongest_line_cm-1": 599, "its_intensity_km_per_mol": 401, "total_intensity_km_per_mol": 2045, "highest_polar_longitudinal_frequency_cm-1": 1100, "lines": [{"frequency_cm-1": 30, "symmetry": "Ag", "relative_intensity": null, "raman_active": true, "kinetic_energy": "F 45%, V 26%, K 21%"}, {"frequency_cm-1": 41, "symmetry": "Ag", "relative_intensity": null, "raman_active": true, "kinetic_energy": "F 43%, V 29%, K 20%"}, {"frequency_cm-1": 46, "symmetry": "Au (∥ b)", "relative_intensity": 3, "raman_active": false, "kinetic_energy": "F 53%, K 36%"}, {"frequency_cm-1": 57, "symmetry": "Bu (⊥ b)", "relative_intensity": 1, "raman_active": false, "kinetic_energy": "F 72%"}, {"frequency_cm-1": 59, "symmetry": "Bg", "relative_intensity": null, "raman_active": true, "kinetic_energy": "F 47%, K 39%"}, {"frequency_cm-1": 62, "symmetry": "Ag", "relative_intensity": null, "raman_active": true, "kinetic_energy": "F 67%, O 24%"}, {"frequency_cm-1": 69, "symmetry": "Bg", "relative_intensity": null, "raman_active": true, "kinetic_energy": "F 55%, V 27%"}, {"frequency_cm-1": 73, "symmetry": "Au (∥ b)", "relative_intensity": 0, "raman_active": false, "kinetic_energy": "F 37%, V 27%, K 19%"}, {"frequency_cm-1": 76, "symmetry": "Bg", "relative_intensity": null, "raman_active": true, "kinetic_energy": "F 42%, O 29%, V 19%"}, {"frequency_cm-1": 80, "symmetry": "Au (∥ b)", "relative_intensity": 1, "raman_active": false, "kinetic_energy": "F 41%, O 27%, K 16%"}, {"frequency_cm-1": 88, "symmetry": "Bu (⊥ b)", "relative_intensity": 5, "raman_active": false, "kinetic_energy": "K 47%, F 29%"}, {"frequency_cm-1": 88, "symmetry": "Ag", "relative_intensity": null, "raman_active": true, "kinetic_energy": "K 53%, F 30%"}, {"frequency_cm-1": 92, "symmetry": "Bg", "relative_intensity": null, "raman_active": true, "kinetic_energy": "F 31%, K 25%, V 23%"}, {"frequency_cm-1": 96, "symmetry": "Ag", "relative_intensity": null, "raman_active": true, "kinetic_energy": "F 58%, K 27%"}, {"frequency_cm-1": 97, "symmetry": "Au (∥ b)", "relative_intensity": 0, "raman_active": false, "kinetic_energy": "K 78%"}, {"frequency_cm-1": 103, "symmetry": "Bg", "relative_intensity": null, "raman_active": true, "kinetic_energy": "K 72%, F 17%"}, {"frequency_cm-1": 109, "symmetry": "Bu (⊥ b)", "relative_intensity": 8, "raman_active": false, "kinetic_energy": "F 46%, K 40%"}, {"frequency_cm-1": 112, "symmetry": "Ag", "relative_intensity": null, "raman_active": true, "kinetic_energy": "F 38%, K 35%, O 18%"}, {"frequency_cm-1": 112, "symmetry": "Bu (⊥ b)", "relative_intensity": 3, "raman_active": false, "kinetic_energy": "F 53%, O 18%"}, {"frequency_cm-1": 122, "symmetry": "Bu (⊥ b)", "relative_intensity": 2, "raman_active": false, "kinetic_energy": "F 56%, K 26%, O 15%"}, {"frequency_cm-1": 122, "symmetry": "Au (∥ b)", "relative_intensity": 3, "raman_active": false, "kinetic_energy": "K 66%, F 18%"}, {"frequency_cm-1": 123, "symmetry": "Ag", "relative_intensity": null, "raman_active": true, "kinetic_energy": "F 48%, K 37%"}, {"frequency_cm-1": 126, "symmetry": "Bg", "relative_intensity": null, "raman_active": true, "kinetic_energy": "K 57%, F 29%"}, {"frequency_cm-1": 126, "symmetry": "Au (∥ b)", "relative_intensity": 4, "raman_active": false, "kinetic_energy": "K 53%, F 36%"}, {"frequency_cm-1": 127, "symmetry": "Bg", "relative_intensity": null, "raman_active": true, "kinetic_energy": "K 81%"}, {"frequency_cm-1": 131, "symmetry": "Bu (⊥ b)", "relative_intensity": 16, "raman_active": false, "kinetic_energy": "K 75%, F 20%"}, {"frequency_cm-1": 131, "symmetry": "Ag", "relative_intensity": null, "raman_active": true, "kinetic_energy": "K 66%, F 23%"}, {"frequency_cm-1": 143, "symmetry": "Bu (⊥ b)", "relative_intensity": 4, "raman_active": false, "kinetic_energy": "F 46%, K 41%"}, {"frequency_cm-1": 145, "symmetry": "Ag", "relative_intensity": null, "raman_active": true, "kinetic_energy": "F 53%, K 31%"}, {"frequency_cm-1": 165, "symmetry": "Bg", "relative_intensity": null, "raman_active": true, "kinetic_energy": "F 80%"}, {"frequency_cm-1": 166, "symmetry": "Au (∥ b)", "relative_intensity": 0, "raman_active": false, "kinetic_energy": "F 81%"}, {"frequency_cm-1": 171, "symmetry": "Bg", "relative_intensity": null, "raman_active": true, "kinetic_energy": "F 71%, O 19%"}, {"frequency_cm-1": 175, "symmetry": "Au (∥ b)", "relative_intensity": 5, "raman_active": false, "kinetic_energy": "F 67%, O 18%"}, {"frequency_cm-1": 188, "symmetry": "Ag", "relative_intensity": null, "raman_active": true, "kinetic_energy": "F 97%"}, {"frequency_cm-1": 193, "symmetry": "Bu (⊥ b)", "relative_intensity": 0, "raman_active": false, "kinetic_energy": "F 98%"}, {"frequency_cm-1": 195, "symmetry": "Au (∥ b)", "relative_intensity": 0, "raman_active": false, "kinetic_energy": "F 91%"}, {"frequency_cm-1": 195, "symmetry": "Bg", "relative_intensity": null, "raman_active": true, "kinetic_energy": "F 88%"}, {"frequency_cm-1": 248, "symmetry": "Bu (⊥ b)", "relative_intensity": 2, "raman_active": false, "kinetic_energy": "F 73%, O 17%"}, {"frequency_cm-1": 248, "symmetry": "Ag", "relative_intensity": null, "raman_active": true, "kinetic_energy": "F 71%, O 19%"}, {"frequency_cm-1": 249, "symmetry": "Bg", "relative_intensity": null, "raman_active": true, "kinetic_energy": "F 84%"}, {"frequency_cm-1": 250, "symmetry": "Au (∥ b)", "relative_intensity": 2, "raman_active": false, "kinetic_energy": "F 84%"}, {"frequency_cm-1": 257, "symmetry": "Ag", "relative_intensity": null, "raman_active": true, "kinetic_energy": "F 68%, V 24%"}, {"frequency_cm-1": 258, "symmetry": "Bu (⊥ b)", "relative_intensity": 14, "raman_active": false, "kinetic_energy": "F 65%, V 25%"}, {"frequency_cm-1": 284, "symmetry": "Ag", "relative_intensity": null, "raman_active": true, "kinetic_energy": "F 77%, O 17%"}, {"frequency_cm-1": 286, "symmetry": "Bu (⊥ b)", "relative_intensity": 4, "raman_active": false, "kinetic_energy": "F 77%, O 16%"}, {"frequency_cm-1": 288, "symmetry": "Au (∥ b)", "relative_intensity": 0, "raman_active": false, "kinetic_energy": "F 82%"}, {"frequency_cm-1": 288, "symmetry": "Bg", "relative_intensity": null, "raman_active": true, "kinetic_energy": "F 82%"}, {"frequency_cm-1": 317, "symmetry": "Au (∥ b)", "relative_intensity": 8, "raman_active": false, "kinetic_energy": "F 66%, V 21%"}, {"frequency_cm-1": 324, "symmetry": "Bg", "relative_intensity": null, "raman_active": true, "kinetic_energy": "F 83%"}, {"frequency_cm-1": 337, "symmetry": "Bu (⊥ b)", "relative_intensity": 1, "raman_active": false, "kinetic_energy": "F 78%, O 17%"}, {"frequency_cm-1": 338, "symmetry": "Au (∥ b)", "relative_intensity": 3, "raman_active": false, "kinetic_energy": "F 70%, O 23%"}, {"frequency_cm-1": 341, "symmetry": "Ag", "relative_intensity": null, "raman_active": true, "kinetic_energy": "F 96%"}, {"frequency_cm-1": 344, "symmetry": "Ag", "relative_intensity": null, "raman_active": true, "kinetic_energy": "F 47%, O 40%"}, {"frequency_cm-1": 345, "symmetry": "Bu (⊥ b)", "relative_intensity": 1, "raman_active": false, "kinetic_energy": "F 56%, O 34%"}, {"frequency_cm-1": 347, "symmetry": "Au (∥ b)", "relative_intensity": 0, "raman_active": false, "kinetic_energy": "O 44%, F 41%", "motion": "turns VO groups"}, {"frequency_cm-1": 348, "symmetry": "Bg", "relative_intensity": null, "raman_active": true, "kinetic_energy": "F 74%, O 20%"}, {"frequency_cm-1": 348, "symmetry": "Bg", "relative_intensity": null, "raman_active": true, "kinetic_energy": "F 60%, O 31%"}, {"frequency_cm-1": 350, "symmetry": "Bu (⊥ b)", "relative_intensity": 3, "raman_active": false, "kinetic_energy": "F 44%, O 37%, V 18%"}, {"frequency_cm-1": 350, "symmetry": "Au (∥ b)", "relative_intensity": 0, "raman_active": false, "kinetic_energy": "F 69%, O 23%"}, {"frequency_cm-1": 352, "symmetry": "Bg", "relative_intensity": null, "raman_active": true, "kinetic_energy": "O 45%, F 40%, V 15%", "motion": "turns VO groups"}, {"frequency_cm-1": 353, "symmetry": "Ag", "relative_intensity": null, "raman_active": true, "kinetic_energy": "O 43%, F 38%, V 18%", "motion": "turns VO groups"}, {"frequency_cm-1": 488, "symmetry": "Bu (⊥ b)", "relative_intensity": 4, "raman_active": false, "kinetic_energy": "F 95%", "motion": "stretches V–F"}, {"frequency_cm-1": 489, "symmetry": "Ag", "relative_intensity": null, "raman_active": true, "kinetic_energy": "F 95%", "motion": "stretches V–F"}, {"frequency_cm-1": 495, "symmetry": "Au (∥ b)", "relative_intensity": 3, "raman_active": false, "kinetic_energy": "F 98%", "motion": "stretches V–F"}, {"frequency_cm-1": 496, "symmetry": "Bg", "relative_intensity": null, "raman_active": true, "kinetic_energy": "F 99%", "motion": "stretches V–F"}, {"frequency_cm-1": 597, "symmetry": "Ag", "relative_intensity": null, "raman_active": true, "kinetic_energy": "F 66%, V 33%", "motion": "stretches V–F"}, {"frequency_cm-1": 599, "symmetry": "Au (∥ b)", "relative_intensity": 100, "raman_active": false, "kinetic_energy": "F 63%, V 37%", "motion": "stretches V–F"}, {"frequency_cm-1": 611, "symmetry": "Bu (⊥ b)", "relative_intensity": 39, "raman_active": false, "kinetic_energy": "F 71%, V 27%", "motion": "stretches V–F"}, {"frequency_cm-1": 621, "symmetry": "Bg", "relative_intensity": null, "raman_active": true, "kinetic_energy": "F 59%, V 40%", "motion": "stretches V–F"}, {"frequency_cm-1": 629, "symmetry": "Ag", "relative_intensity": null, "raman_active": true, "kinetic_energy": "F 85%", "motion": "stretches V–F"}, {"frequency_cm-1": 633, "symmetry": "Bu (⊥ b)", "relative_intensity": 75, "raman_active": false, "kinetic_energy": "F 79%, V 20%", "motion": "stretches V–F"}, {"frequency_cm-1": 633, "symmetry": "Bg", "relative_intensity": null, "raman_active": true, "kinetic_energy": "F 88%", "motion": "stretches V–F"}, {"frequency_cm-1": 634, "symmetry": "Au (∥ b)", "relative_intensity": 10, "raman_active": false, "kinetic_energy": "F 63%, V 37%", "motion": "stretches V–F"}, {"frequency_cm-1": 638, "symmetry": "Au (∥ b)", "relative_intensity": 3, "raman_active": false, "kinetic_energy": "F 85%", "motion": "stretches V–F"}, {"frequency_cm-1": 660, "symmetry": "Bu (⊥ b)", "relative_intensity": 94, "raman_active": false, "kinetic_energy": "F 57%, V 42%", "motion": "stretches V–F"}, {"frequency_cm-1": 660, "symmetry": "Ag", "relative_intensity": null, "raman_active": true, "kinetic_energy": "F 54%, V 45%", "motion": "stretches V–F"}, {"frequency_cm-1": 681, "symmetry": "Bg", "relative_intensity": null, "raman_active": true, "kinetic_energy": "F 58%, V 41%", "motion": "stretches V–F"}, {"frequency_cm-1": 1064, "symmetry": "Au (∥ b)", "relative_intensity": 25, "raman_active": false, "kinetic_energy": "O 75%, V 25%", "motion": "stretches V–O"}, {"frequency_cm-1": 1067, "symmetry": "Ag", "relative_intensity": null, "raman_active": true, "kinetic_energy": "O 74%, V 25%", "motion": "stretches V–O"}, {"frequency_cm-1": 1069, "symmetry": "Bg", "relative_intensity": null, "raman_active": true, "kinetic_energy": "O 74%, V 26%", "motion": "stretches V–O"}, {"frequency_cm-1": 1074, "symmetry": "Bu (⊥ b)", "relative_intensity": 60, "raman_active": false, "kinetic_energy": "O 74%, V 26%", "motion": "stretches V–O"}]}, "ground_state": {"method": "r²SCAN", "program": "dft", "energy_above_hull_meV_per_atom": 0, "magnetic_order": "none"}, "notes_on_the_results": {"notes": ["The second strongest line, at 660 cm⁻¹, is 94% as strong as the strongest, so a small error could make them change places.", "The Born charges, as means over directions and each element's atoms, are 1.29 for K, 3.73 for V, −0.93 for O and −1.02 for F. A line's dipole needn't follow from the mean Born charges, since their principal values run from −1.81 to −0.47 for O and from −2.02 to −0.49 for F."]}, "run_times": {"this_property": ["r²SCAN DFPT Γ-point phonons, permittivity and Born charges with their ground state (28 atoms, 24 k-points, further k-points of its own for the field's response): 48 s on 16 vCPUs (AMD EPYC)."]}}